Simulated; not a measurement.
{"formula": "HfTeSe", "space_group": "C2/m", "property": "band gap under pressure", "method": {"name": "r²SCAN+rVV10, from cells of slightly less and more volume with the shape and atoms relaxed, at 0 K", "program": "dft", "known_error": "In our tests of r²SCAN on nine mostly stiff crystals without moments, the gap's dE/d ln V was on average 1.0 eV from the measured one and its dE/dP 7 meV per GPa, though a soft crystal's error per GPa can be many times that."}, "notes": ["Its molecules, chains or layers are only weakly bound to one another, so the modulus, and any slope per GPa, is rough."], "caution": "Some of these results are doubtful; see the notes after them.", "values": {"gap_slope_with_pressure_meV_per_GPa": null, "gap_slope_with_log_volume_eV": null, "least_direct_gap_slope_with_log_volume_eV": null, "hydrostatic_bulk_modulus_GPa": 25.4}, "structure": {"cell": {"a": 14.508, "b": 3.871, "c": 6.683, "beta": 115.22}, "sites": [["Hf", "4i", 0.2502, 0, 0.2592], ["Te", "4i", 0.1137, 0, 0.7936], ["Se", "4i", 0.3649, 0, 0.6938]], "relaxed_in": "r²SCAN+rVV10", "starting_structure": "a calculated one from the Alexandria database"}, "ground_state": {"method": "r²SCAN+rVV10", "program": "dft", "energy_above_hull_meV_per_atom": 4, "band_gap_eV": 0.07, "band_gap_with_spin_orbit_eV": 0.0, "magnetic_order": "none"}, "notes_on_the_results": {"notes": ["With 1% less and more volume (steps of 0.01 in ln V), and the shape and atoms relaxed, the pressure changes by +0.26 and −0.24 GPa, which is a bulk modulus of 25.4 GPa. Each 1% of volume changes a by 0.56%, b by 0.16% and c by 0.16%, and the angles too.", "The r²SCAN+rVV10 gap falls under 0.05 eV, which counts as none, when squeezed, so no slope is given. From the squeezed cell to the stretched one, the conduction bands begin 0.044, 0.070 and 0.097 eV above the top of the valence bands.", "Spin–orbit coupling closes the gap in r²SCAN+rVV10, so these values, which leave it out, may be far off.", "The remaining notes are on the crystal's structure and ground state.", "In r²SCAN+rVV10, a gap as narrow as this crystal's is often half the real one, or less."]}, "run_times": {"this_property": ["r²SCAN+rVV10 relaxation in a fixed cell, 7 runs (6 atoms, 512 k-points): from 11 s (1 step) to 38 s (6 steps) on 16 vCPUs (AMD EPYC), summing to 2.6 min.", "r²SCAN+rVV10 single point with band energies, 3 runs (6 atoms, 288 k-points, bands at 372 k-points): 13 to 15 s each on 16 vCPUs (AMD EPYC), summing to 41 s.", "Together these used 52 vCPU-minutes."]}}